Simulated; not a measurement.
{"formula": "C16H14Ag4I5N", "space_group": "Pc", "property": "refractive index and optical absorption", "method": {"name": "r²SCAN+rVV10 by independent particles, moved to HSE06's gap, without excitons, local fields, phonons or spin–orbit coupling", "program": "dft", "known_error": "In our tests on 54 crystals with direct gaps over 1.2 eV, it missed the refractive index measured below the gap by 3% on average, while Abbe numbers were about a quarter too high, and absorption near the edge was often only half the measured."}, "notes": ["Local fields would lower the index and the absorption most for light polarised perpendicular to its layers. In our tests on four layered semiconductors, that index less the one within the layers was 0.2 to 0.6 too high, so a large birefringence may be half the real one, and a small one many times too small or of the wrong sign. If p, d or f levels of I form a band edge, spin–orbit coupling mixes them, which can brighten a weak or forbidden transition, though not one that parity forbids, and can shrink the spread between polarisations.", "The onsets share the error of HSE06's gap. In our tests on 80 compounds of Cu or Ag, HSE06 missed the measured gap by 0.35 eV on average, and was usually too narrow.", "The remaining notes are on the crystal's structure and ground state.", "r²SCAN+rVV10 puts Cu's and Ag's filled d levels too high, so such a compound's gap is typically 0.6 to 1.1 eV too narrow, and can close.", "With spin–orbit coupling a gap in r²SCAN+rVV10 is usually too narrow, so it needn't be nearer the real one than the gap without."], "caution": "Some of these results are doubtful; see the notes after them.", "values": {"refractive_index_at_long_wavelengths": 2.04, "electronic_permittivity": 4.17, "refractive_index_at_589_nm": 2.16, "refractive_index_at_589_nm_by_polarisation": {"along b": 2.11, "at 5° from c": 2.15, "nearly perpendicular to the bc plane": 2.23}, "birefringence_at_long_wavelengths": 0.087, "birefringence_at_589_nm": 0.125, "abbe_number": null, "onset_of_direct_absorption_at_1_per_μm_eV": 2.27, "onset_above_band_gap_eV": 0.29, "onset_of_direct_absorption_at_10_per_μm_eV": 3.89, "direct_absorption_at_589_nm_per_μm": 0.28, "efficiency_of_an_ideal_solar_cell_0.5_μm_thick_by_direct_absorption_percent": 13.9}, "structure": {"cell": {"a": 12.875, "b": 4.509, "c": 21.75, "beta": 112.34}, "sites": [["Ag", "2a", 0, -0.026, 0], ["Ag", "2a", 0.0705, 0.4705, 0.9325], ["Ag", "2a", 0.1215, 0.4947, 0.1486], ["Ag", "2a", 0.1589, 0.0202, 0.2468], ["C", "2a", 0.421, -0.022, 0.9382], ["C", "2a", 0.4272, 0.2314, 0.4865], ["C", "2a", 0.4797, 0.0128, 0.2115], ["C", "2a", 0.4965, 0.1832, 0.6676], ["C", "2a", 0.5181, 0.07, 0.93], ["C", "2a", 0.5307, 0.3507, 0.5266], ["C", "2a", 0.5376, 0.4131, 0.0769], ["C", "2a", 0.5669, 0.0899, 0.2717], ["C", "2a", 0.6027, 0.313, 0.6841], ["C", "2a", 0.6215, 0.049, 0.4698], ["C", "2a", 0.6278, 0.2596, 0.5178], ["C", "2a", 0.6714, 0.0326, 0.7881], ["C", "2a", 0.6919, 0.2378, 0.7449], ["C", "2a", 0.7256, 0.36, 0.1593], ["C", "2a", 0.7981, 0.3675, 0.7604], ["C", "2a", 0.8149, 0.4312, 0.2177], ["N", "2a", 0.6243, 0.5165, 0.6429], ["H", "2a", 0.3402, 0.0701, 0.9072], ["H", "2a", 0.3511, 0.3029, 0.4925], ["H", "2a", 0.3973, 0.1105, 0.1992], ["H", "2a", 0.4273, 0.2352, 0.6216], ["H", "2a", 0.4574, 0.3806, 0.082], ["H", "2a", 0.5131, 0.2367, 0.893], ["H", "2a", 0.5506, 0.2462, 0.3049], ["H", "2a", 0.562, 0.2014, 0.0624], ["H", "2a", 0.6976, 0.0214, 0.9638], ["H", "2a", 0.7091, 0.3536, 0.5476], ["H", "2a", 0.7402, -0.0249, 0.834], ["H", "2a", 0.7342, 0.2025, 0.1239], ["H", "2a", 0.8662, 0.3066, 0.8063], ["H", "2a", 0.8953, 0.3257, 0.2283], ["I", "2a", 0.08, 0.0432, 0.355], ["I", "2a", 0.2155, 0.26, 0.0602], ["I", "2a", 0.3036, 0.4813, 0.7763], ["I", "2a", 0.8531, 0.5025, 0.443], ["I", "2a", 0.9616, 0.0482, 0.6293]], "relaxed_in": "r²SCAN+rVV10", "starting_structure": "a measured one from the Crystallography Open Database"}, "ground_state": {"method": "r²SCAN+rVV10", "program": "dft", "energy_above_hull_meV_per_atom": 132, "magnetic_order": "none"}, "notes_on_the_results": {"notes": ["Every transition is moved up by 0.73 eV, which makes the least direct gap 1.98 eV, as in HSE06. That is also its band gap.", "The transition across r²SCAN+rVV10's least direct gap, at Γ, is weak: its Kane energy 2|p|²/m is 0.01 eV, as a mean over polarisations. Several states lie at each end, and the Kane energy is summed over those at one end. The first transition at that point whose mean Kane energy is 1 eV or more lies 1.82 eV higher.", "Some polarisation reaches 1 per μm at 2.15 eV, and each has done so by 2.26 eV. But they don't all reach it at once until 2.74 eV.", "Up to 9 eV, the mean ε₂, smoothed by 0.1 eV, has peaks of 0.30 at 3.0 eV, 3.0 at 4.8 eV and 5.5 at 6.0 eV.", "Light of 589 nm lies above the direct gap, so the index there is the real part of a complex one, which we haven't tested and which can change fast with the wavelength. The mean index rises by 0.0500 from 656 to 486 nm, for an Abbe number of 23.3, which doesn't count, since the crystal absorbs at or near those wavelengths.", "Sunlight (AM1.5G) offers 15.1 mA/cm² above the band gap of 1.98 eV, of which a film 500 nm thick on a mirror, with no reflection at its front, absorbs 9.0. With only the radiative loss of a perfect absorber with that gap, a film's efficiency would be 13.9%.", "Spin–orbit coupling, which is left out, narrows the least direct gap by 0.20 eV, and may move the onsets by as much. The absorption at 589 nm could then be much stronger.", "The remaining notes are on the crystal's structure and ground state.", "The crystal's relaxation moved far from the starting structure.", "The ground state's band edges weren't searched for again with spin–orbit coupling, so its gap with that may be too wide."]}, "run_times": {"this_property": ["HSE06 single point with band energies (80 atoms, 6 k-points, bands at 6 k-points): 88 s on 32 vCPUs (Intel Xeon).", "r²SCAN+rVV10 single point with independent-particle optics (80 atoms, 18 k-points, 489 bands, k·p interpolation between the k-points): 3.9 min on 16 vCPUs (Intel Xeon).", "r²SCAN+rVV10 single point with independent-particle optics (80 atoms, 18 k-points, 1 k-point for the optics, 102 empty bands): 4.4 min on 16 vCPUs (Intel Xeon).", "Together these used 3.0 vCPU-hours."]}}